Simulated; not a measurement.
{"formula": "K3V2Cl9", "space_group": "P6_3/mmc", "property": "magnetocrystalline anisotropy and orbital moments", "method": {"name": "r²SCAN with spin–orbit coupling, in the projected form, by second variation", "program": "dft", "known_error": "Our tests hardly cover such a crystal, and so don't give its error. r²SCAN has no unique form for spins that can tilt. On 60 random magnets with small cells, in the DFT code but with older PAW data and coarser k-meshes, the spin–orbit part in its multicollinear form, which we trust less, differed from the projected form's by a median of 21%, and had the other sign for 6. In the projected form, second variation came within 10% of self-consistent runs for 56 of the 58 of those that had both."}, "notes": ["These values belong to the calculated collinear order, which may well not be the real one, and another order would have others.", "The anisotropy is for 0 K, and includes the dipolar energy. We haven't tested the orbital moments against measurements.", "The remaining notes are on the crystal's structure and ground state.", "In our tests on five chlorides and bromides, the gap in r²SCAN with a U was up to 1.5 eV too narrow.", "r²SCAN+U+rVV10 can choose the wrong magnetic order, or give one to a crystal that really has none."], "caution": "Some of these results are doubtful; see the notes after them.", "values": {"anisotropy_constant_MJ_per_m3": -0.15, "anisotropy_energy_meV_per_magnetic_atom": -0.16, "easy_plane_at_right_angles_to": "c", "direction_is_clear_of_the_known_error": null, "spin_magnetisation_T": 0.13, "orbital_moments_μB": {"spins along c": {"V": -0.018}, "spins along a": {"V": -0.036}}}, "structure": {"cell": {"a": 6.85, "c": 17.344}, "sites": [["K", "2b", 0, 0, 0.25], ["K", "4f", "1/3", "2/3", 0.0698], ["V", "4f", "1/3", "2/3", 0.6564], ["Cl", "6h", 0.5074, 0.0148, 0.25], ["Cl", "12k", 0.1685, 0.337, 0.5873]], "relaxed_in": "r²SCAN+U+rVV10 (U = 1 eV on V)", "starting_structure": "a guess, made by putting other elements into another crystal's structure, and relaxing or resizing it with learned potentials"}, "ground_state": {"method": "r²SCAN+U+rVV10", "program": "dft", "energy_above_hull_meV_per_atom": 3, "magnetic_order": "ferromagnetic", "kind_of_order_is_decided_in_this_method": false}, "notes_on_the_results": {"notes": ["These values may be far off, even in sign, since it is an insulator whose V has 2 of one spin's d orbitals, and none of the other's, over 80% full.", "Spin–orbit coupling is added to the collinear state by second variation. In r²SCAN the spin moments within atomic spheres are V 1.68 μB. This calculation leaves out the U, so its moments and gap differ from the ground state's. Without spin–orbit coupling, and on a rough k-mesh, the gap is about 0.4 eV.", "The spins come out lying in the plane at right angles to c. Along c they cost 0.165 meV per magnetic atom more, so K = −0.150 MJ/m³. In our tests on insulators semilocal functionals have missed by as much as this K, so which direction is easiest is in some doubt.", "In meV per magnetic atom, the energy along a less that along c is made of −0.171 from spin–orbit coupling in second variation and +0.007 from the dipolar fields between the atoms (without a sample's shape). Half the change in each element's spin–orbit energy is K +0.001, V −0.133, Cl −0.037. That splits what two elements cause together equally between them, and would add up to the first part if second order were exact.", "Orbital moments are means over a site's atoms, projected on orthogonalised (Löwdin) atomic orbitals, in second variation, and positive where parallel to the atom's spin.", "The anisotropy field 2|K|/M would be 2.84 T, but no field, magnetic hardness or energy product is given as a value where μ₀M is under 0.2 T.", "The dipolar part is summed over the spin density of the run without spin–orbit coupling. It leaves out each atom's field on itself, taking an atom to be all the points that lie nearest to it. With touching spheres as the atoms, it would be +0.005 meV per magnetic atom, in place of +0.007.", "In its projected form, r²SCAN sees the spin density only along the direction that is being tested, so a tilt of the spins away from that direction has no exchange field.", "The finest k-mesh has 256 points, with a smearing of 0.05 eV. The directions are compared by their free energies at that smearing. The PAW data and the cutoff, of 429 eV, are the defaults of the DFT code.", "The remaining notes are on the crystal's structure and ground state.", "The magnetic order is undecided, since the lowest states are too close to rank with confidence.", "The gap depends on the order: in r²SCAN+U+rVV10 and on the same k-points, another state, with opposed spins and no net moment, has a gap that is 0.22 eV wider."]}, "run_times": {"this_property": ["r²SCAN single point (28 atoms, 32 k-points, spin-polarised): 25 s on 8 vCPUs (Intel Xeon).", "NumPy and SciPy, dipolar sum over the spin density: 28 s on 8 vCPUs (Intel Xeon).", "r²SCAN single point with force-theorem magnetic anisotropy, continued from the converged state, 2 runs (28 atoms, 32 k-points, spin-polarised): 84 s and 2.6 min (256-point k-mesh for the non-self-consistent bands) on 8 vCPUs (Intel Xeon).", "Together these used 39 vCPU-minutes."]}}